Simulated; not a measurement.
{"defect": "a vacancy of O", "place": "9.7 Å from the electrode's outer plane at interface 2, in the monoclinic HfO₂", "stack": "monoclinic HfO₂(010) between TiN(001) electrodes with 7.5 more O per nm²", "series": ["A vacancy of O (4-fold in the interior), in a stack of monoclinic HfO₂(010) between TiN(001) electrodes with 7.5 more O per nm², by its depth"], "model": "The clean cell has 304 atoms and an area of 107 Å², with sides of 10.6 and 10.7 Å. It repeats the electrode and the oxide with no vacuum, so it's a shorted capacitor with two interfaces, whose outer planes of metal are 21.9 Å apart. The electrode is 5 atomic planes of rock-salt TiN(001). It's strained by +2.5% and −3.0% in the plane, to fit the oxide, which has r²SCAN's lattice. The oxide has 8 O atoms beyond its formula for each interface. From interface 1 to 2, its planes of 8 cations have 16, 16, 16, 16, 16, 16, 16 and 16 O atoms before, between and after them. The learned potential PET-MAD annealed its faces from 2200 K, with springs that kept the electrode whole and the layers from mixing. r²SCAN took the lowest of 3 such stacks, tried 14 local disturbances on it (none of the last round lowered it by over 0.06 eV), and relaxed its atoms and period. It is one model, and a real interface has many structures.", "method": "Plane-wave PAW DFT, with waves that fade out about a cutoff of 510 eV and end at 561, a shifted 2×2×1 k-mesh and 0.2 eV of Gaussian smearing, extrapolated to none. The meta-GGA r²SCAN and the screened hybrid HSE06 each relaxed all the atoms, and the meta-GGA LAK is a single point on r²SCAN's structures. Each functional's last run had a search for lower electronic states, and a free spin unless a note says otherwise. A hybrid gives the oxide the widest gap of these, and is the least suited to the metal. The learned potential PET-MAD relaxed 11 starts at this site. r²SCAN relaxed 2 of the resulting forms and the unrelaxed site, and then the lowest with its ions moved as for a higher and a lower charge. HSE06 began from r²SCAN's lowest, from any near rival of another charge, from the unrelaxed site, and with those moves if a level lay near the Fermi level. Before r²SCAN's lowest form was chosen, another learned potential relaxed 64 distortions of the best so far, which gave no new form to try. The lattice is the clean stack's. Every formation energy includes r²SCAN's step to a 4×4×1 mesh, which is −0.04 eV. The oxide's band edges are its bulk's in the same functional, lined up by the potential at its inner atoms. The cell is neutral, so any charge on the defect comes from the electrodes, whose Fermi level sets it. Every value is for this cell's 9.4 × 10¹³ defects per cm², with no correction to a lone defect. Inside the oxide that density favours smaller charges, lowers a positive defect's levels and raises a negative one's. No value has vibrations or temperature.", "known_errors": "Against 10 measured barriers for electrons, in stacks with stoichiometric interfaces, HSE06 was 1.34 eV off on average (42% of their size), mostly too low. That failed our check, as it did no better between like cases than predicting no change. Against 8 measured barriers for electrons, in stacks with oxidised interfaces, HSE06 was 0.80 eV off on average (25% of their size), mostly too low. That failed our check, as it did no better between like cases than predicting no change. A defect's shift of the barrier had the measured sign in 9 of 9 cases in HSE06, as a median over sites, though 7 of those medians were under 0.1 eV. No formation energy or size of a shift was checked. Where this model's barriers differ from a real gate's, a defect inside the oxide can take another charge there, and its energy differs by about its charge times that. In r²SCAN, doubling the cell's area (at one k-point) lowered the formation energies of charged defects inside the oxide by 0.07 to 0.21 eV in HfO₂ (four cases, averaging 3.5% of their mean size) and by 0.4 to 0.5 eV in SiO₂ (three, 23%). It moved two in amorphous Al₂O₃ by −0.1 and +0.7 eV, the second of which had rebuilt the small cell's glass, and two at an interface by up to 0.06 eV. A harder search, from other random starts, agreed within 0.02 eV in 22 of 23 sampled cases, and lowered one O vacancy in a glass by 1.4 eV (23%). Both used only PET-MAD. Further starts from another learned potential lowered 5 of 50 cases by over 0.1 eV, by a median of 0.4 eV (19%) and up to 4.8, and the method says whether this case had those. No search annealed, so a lower form can still be missed, above all in a glass.", "notes": ["In HSE06 charge +2 is only 0.24 eV higher, and may well be the lower for a lone defect.", "In HSE06 charge 0 is only 0.04 eV higher.", "In r²SCAN charge +2 is only 0.24 eV higher, and may well be the lower for a lone defect."], "conventions": "A formation energy exchanges atoms with O₂ molecules. Edges and peaks count from the Fermi level, and the near atoms' places from the defect, with z rising through the oxide from interface 1 to 2. The barrier runs from the Fermi level to the oxide's conduction edge, and HSE06's is for its own relaxed stack. The bands' shift fades towards a far electrode because the two are shorted. A peak is one in the density of Kohn–Sham states on the oxide's atoms near the defect, between −5 and +2.8 eV, and isn't a charge transition level. An orbital of both spins that lay wholly on those atoms would count as two states. The defect's charge state counts from the clean site, and is inferred from the count of electrons, the spin and the electrode's gain of Bader electrons, where those agree. Other charge states are given if they were found within 0.7 eV in r²SCAN, or 0.35 in HSE06. The electrode's gain is a tenth to four fifths of the charge, since the oxide's polarisation offsets part of it, and its outer layer can take part. The energy of moving this site's O atom elsewhere is the vacancy's formation energy plus that of the O in its new place, in a separate cell with r²SCAN's structure, so the two don't interact. A negative scavenging energy means that the electrode's interior would take it. An O that is added at the interface often takes another's site and pushes that one along it or into the oxide, so its energy depends on this model's structure.", "the_site_in_the_clean_stack_in_r²SCAN": [{"atom": "O215", "bonds_angstrom": ["Hf 2.14", "Hf 2.15", "Hf 2.25", "Hf 2.26"], "bader_charge": -1.39}], "formation_energy_eV": {"HSE06": 6.38, "LAK": 6.57, "r²SCAN": 6.52}, "inferred_charge_state": {"HSE06": "+1", "LAK": "+1", "r²SCAN": "+1"}, "other_charge_states_found_eV_higher": {"HSE06": {"+2": 0.24, "0": 0.04}, "LAK": {"+2": 0.39}, "r²SCAN": {"+2": 0.24}}, "scavenging_energies_eV": {"on an inner site of the electrode's N, which is pushed towards the interface or into it": {"HSE06": 5.8, "LAK": 5.99, "r²SCAN": 5.82}, "in a vacancy of N that the electrode already has": {"HSE06": 1.63, "LAK": 1.38, "r²SCAN": 1.33}}, "moving_its_O_to_the_nearer_interface_eV": {"HSE06": 4.11, "LAK": 4.32, "r²SCAN": 4.21}, "electron_barrier_of_the_clean_interface_eV": {"HSE06": 2.16, "LAK": 2.04, "r²SCAN": 1.93}, "agreement_of_the_functionals": {"formation_energy": "the same sign in all, with a spread of 0.19 eV, or 3% of its mean size"}, "relaxed_structure": {"HSE06": {"bonds_angstrom": {"Hf203": {"O187": 2.02, "O211": 2.04, "O199": 2.06, "O189": 2.15, "O193": 2.18, "O219": 2.22}, "Hf225": {"O210": 2.02, "O233": 2.03, "O221": 2.1, "O237": 2.1, "O241": 2.23, "O219": 2.25}, "Hf205": {"O197": 2.02, "O221": 2.02, "O193": 2.1, "O209": 2.11, "O220": 2.13, "O190": 2.22}, "Hf231": {"O248": 1.97, "O223": 2.04, "O235": 2.12, "O241": 2.13, "O220": 2.16, "O238": 2.21}}, "distances_across_the_vacancy_angstrom": {"Hf225–Hf205": {"now": 3.54, "clean": 3.41}, "Hf203–Hf225": {"now": 3.57, "clean": 3.44}, "Hf205–Hf231": {"now": 3.62, "clean": 3.46}, "Hf225–Hf231": {"now": 3.62, "clean": 3.48}, "Hf203–Hf205": {"now": 3.72, "clean": 3.55}, "Hf203–Hf231": {"now": 4.21, "clean": 4.03}}, "largest_move_of_a_host_atom_angstrom": {"within 5 Å": 0.18, "beyond": 0.07}, "near_atoms_angstrom": {"Hf225": [-1.25, 1.44, 1.15], "Hf203": [-1.33, -0.92, -1.53], "Hf205": [1.5, 1.45, -1.09], "Hf231": [1.44, -0.94, 1.63], "O193": [0.15, 0.46, -2.36], "O221": [0.48, 2.36, 0.4], "O220": [2.56, 0.01, 0.05], "O219": [-2.59, 0.01, 0.05], "O241": [0.17, 0.48, 2.57], "O211": [-1.29, -2.58, -0.34], "O223": [1.34, -2.57, 0.41], "O235": [-0.3, -1.95, 2.28], "O210": [-2.17, 2.47, -0.32], "O187": [-0.34, -1.94, -2.97], "O237": [-2.47, 0.5, 2.58], "O189": [-2.5, 0.5, -2.64], "O200": [2.32, -1.94, -2.17], "O190": [2.81, 0.51, -2.61], "O238": [2.85, 0.48, 2.57], "O233": [-1.09, 3.07, 2.34], "O209": [3.18, 2.48, -0.34], "O197": [1.53, 3.13, -2.21], "O199": [-3.0, -1.94, -2.18], "O248": [2.34, -1.97, 3.05]}}, "r²SCAN": {"bonds_angstrom": {"Hf203": {"O187": 2.02, "O211": 2.04, "O199": 2.06, "O189": 2.15, "O193": 2.18, "O219": 2.22}, "Hf225": {"O210": 2.02, "O233": 2.03, "O237": 2.1, "O221": 2.1, "O241": 2.22, "O219": 2.25}, "Hf205": {"O221": 2.01, "O197": 2.02, "O193": 2.1, "O209": 2.11, "O220": 2.13, "O190": 2.22}, "Hf231": {"O248": 1.96, "O223": 2.04, "O241": 2.13, "O235": 2.13, "O220": 2.15, "O238": 2.21}}, "distances_across_the_vacancy_angstrom": {"Hf225–Hf205": {"now": 3.53, "clean": 3.4}, "Hf203–Hf225": {"now": 3.56, "clean": 3.44}, "Hf205–Hf231": {"now": 3.61, "clean": 3.45}, "Hf225–Hf231": {"now": 3.62, "clean": 3.48}, "Hf203–Hf205": {"now": 3.71, "clean": 3.55}, "Hf203–Hf231": {"now": 4.18, "clean": 4.02}}, "largest_move_of_a_host_atom_angstrom": {"within 5 Å": 0.17, "beyond": 0.06}}}, "other_minima_without_the_electronic_search": {"HSE06": [{"eV_higher": 0.04}, {"eV_higher": 0.24}], "r²SCAN": [{"eV_higher": 0.24}]}, "electrons": {"HSE06": {"oxide_edges_nearest_the_defect_in_the_clean_stack_eV": {"valence": -3.52, "conduction": 2.16}, "those_edges_as_the_layer_of_defects_shifts_them_eV": {"valence": -3.88, "conduction": 1.8}, "peaks_that_it_adds_in_that_gap": [{"eV": -1.23, "state": "filled", "states_on_the_near_atoms": 0.9, "mostly_on": ["Hf225", "Hf203", "Hf231"]}, {"eV": 0.8, "state": "empty", "states_on_the_near_atoms": 0.9, "mostly_on": ["Hf225", "Hf203", "Hf205", "Hf231"]}], "bader_electrons_gained_by_the_electrode": 0.38, "bader_charges": {"Hf203": 2.61, "Hf225": 2.41, "Hf205": 2.7, "Hf231": 2.67}, "their_changes_from_the_clean_stack": {"Hf203": -0.16, "Hf225": -0.37, "Hf205": -0.07, "Hf231": -0.1}, "spin_on_the_near_atoms_muB": 0.9, "shift_of_the_oxide's_bands_eV_by_distance_from_that_interface": {"4 Å": -0.18, "7 Å": -0.3, "12 Å": -0.33, "15 Å": -0.25, "18 Å": -0.13}}, "LAK": {"oxide_edges_nearest_the_defect_in_the_clean_stack_eV": {"valence": -2.76, "conduction": 2.04}, "those_edges_as_the_layer_of_defects_shifts_them_eV": {"valence": -3.12, "conduction": 1.69}, "peaks_that_it_adds_in_that_gap": [{"eV": -1.02, "state": "filled", "states_on_the_near_atoms": 0.9, "mostly_on": ["Hf225", "Hf203", "Hf231"]}, {"eV": 0.59, "state": "empty", "states_on_the_near_atoms": 0.9, "mostly_on": ["Hf225", "Hf203", "Hf231", "Hf205"]}], "bader_electrons_gained_by_the_electrode": 0.37, "bader_charges": {"Hf203": 2.61, "Hf225": 2.4, "Hf205": 2.71, "Hf231": 2.67}, "their_changes_from_the_clean_stack": {"Hf203": -0.17, "Hf225": -0.38, "Hf205": -0.07, "Hf231": -0.11}, "spin_on_the_near_atoms_muB": 0.89, "shift_of_the_oxide's_bands_eV_by_distance_from_that_interface": {"4 Å": -0.17, "7 Å": -0.3, "12 Å": -0.32, "15 Å": -0.24, "18 Å": -0.12}}, "r²SCAN": {"oxide_edges_nearest_the_defect_in_the_clean_stack_eV": {"valence": -2.65, "conduction": 1.93}, "those_edges_as_the_layer_of_defects_shifts_them_eV": {"valence": -2.99, "conduction": 1.59}, "peaks_that_it_adds_in_that_gap": [{"eV": -0.83, "state": "filled", "states_on_the_near_atoms": 0.9, "mostly_on": ["Hf225", "Hf203", "Hf231"]}, {"eV": 0.61, "state": "empty", "states_on_the_near_atoms": 0.9, "mostly_on": ["Hf225", "Hf203", "Hf205", "Hf231"]}], "bader_electrons_gained_by_the_electrode": 0.34, "bader_charges": {"Hf203": 2.56, "Hf225": 2.37, "Hf205": 2.66, "Hf231": 2.62}, "their_changes_from_the_clean_stack": {"Hf203": -0.17, "Hf225": -0.36, "Hf205": -0.07, "Hf231": -0.11}, "spin_on_the_near_atoms_muB": 0.89, "shift_of_the_oxide's_bands_eV_by_distance_from_that_interface": {"4 Å": -0.16, "7 Å": -0.29, "12 Å": -0.31, "15 Å": -0.23, "18 Å": -0.11}}}, "run_times": ["search of the defect's forms with the learned potential PET-MAD, 5 runs (303 to 305 atoms): 111 to 562 s each on 16 vCPUs (AMD EPYC, Intel Xeon).", "relaxation with r²SCAN, 20 runs (303 to 305 atoms): 142 to 1,295 s each on 16 vCPUs (AMD EPYC, Intel Xeon).", "single point with r²SCAN, 12 runs (303 to 305 atoms): 286 to 2,169 s each on 32 vCPUs (AMD EPYC, Intel Xeon).", "relaxation with r²SCAN, 5 runs (303 atoms): 984 to 4,228 s each on 32 vCPUs (AMD EPYC 9755, Intel Xeon).", "relaxations with a learned potential, and not DFT, 5 runs (303 to 305 atoms): 11 to 12 s each on one shared H100.", "single point with r²SCAN (303 atoms): 1,741 s on 60 vCPUs (Intel Xeon).", "single point with HSE06, 6 runs (303 to 305 atoms): 528 to 1,421 s each on one H200.", "relaxation with HSE06 (304 atoms): 57 s on one H200.", "relaxation with HSE06, 5 runs (303 atoms): 1,609 to 5,781 s each on 60 vCPUs (AMD EPYC, Intel Xeon).", "run in the DFT code that needed a larger machine (303 atoms): 3,540 s on 60 vCPUs (Intel Xeon).", "relaxation with HSE06 (303 atoms): 230 s on one H100.", "single point with HSE06, 3 runs (303 atoms): 361 to 636 s each on one H100.", "single point with LAK, 7 runs (303 to 305 atoms): 719 to 3,937 s each on 32 vCPUs (AMD EPYC, AMD EPYC 9755).", "survey of an interstitial's places with the learned potential PET-MAD, 2 runs (305 atoms): 151 to 242 s each on 16 vCPUs (Intel Xeon).", "single point with PBEsol, 5 runs (303 to 305 atoms): 434 to 778 s each on 32 vCPUs (AMD EPYC, Intel Xeon)."]}